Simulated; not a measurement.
{"material": "ZrOs on 4H-SiC(0001)", "family": "contacts to silicon carbide", "design": {"semiconductor": "4H-SiC", "face": "(0001)", "contact": "ZrOs"}, "name": "ZrOs on 4H-SiC(0001)", "semiconductor": "4H-SiC", "semiconductor_face": "(0001)", "contact": "ZrOs", "contact_structure": "relaxed from COD 1523503", "contact_space_group": "Pm-3m", "spin": "none, so any magnetic order is left out", "terminating_element": null, "segregated_element": null, "method": "Periodic cells of alternating semiconductor and contact, each with two interfaces and its own orientation of the contact, which takes the strain. The learned potential PET-MAD chose each cell's endings and arrangement. Our DFT code then relaxed all but the semiconductor's middle in r²SCAN (PAW, 480 eV). A barrier joins r²SCAN's Fermi level to the bulk's HSE06 band edges through the electrostatic potential in that middle, with spin–orbit coupling in the valence edge. It is the named face's, and the interface energy is the mean of that face's and the opposite one's. The interface energy is against the bulk semiconductor and the strained contact, whose strain energy is the learned potential's, at the chemical potentials given, which are in the middle of any range that is left free, and against the pure element for any added atoms. That with no reservoir has each cell at the potentials that favour it least, of those that the two crystals allow. A relaxation has settled once its forces are under 0.12 eV/Å and the next step promises under 0.03 eV, or once they are under 0.35 eV/Å and two steps have gained under 0.03 eV.", "check_against_measurements": {"summary": "This method failed its comparison with measurements on such contacts. Against 8 published barriers of cleanly laid or reacted contacts on bare 6H-SiC, it was 0.39 eV off (root mean square), and 0.18 eV too high on average. Seven more, on oxygen-covered 3C-SiC, were 0.71 eV too low. Over all 15, the difference between two contacts was 0.51 eV off, which is worse than the 0.41 eV of predicting none, and had the right sign in only 12 of 23 pairs that differ by 0.2 eV or more. Most compounds, and interface energies, are unchecked. The calculated gaps are 0.11 to 0.14 eV under the measured ones in Hara's thesis (Kyoto University). So these values are this method's, and aren't known to be a real contact's.", "properties": {}}, "notes": ["on this polar face the barrier is rough, as the potential's slope in the semiconductor's middle is followed in a straight line to the face", "every interface is clean and at 0 K; the search lets the outer 3 to 4 Å of each crystal mix, which for a reactive metal can take up most or all of the contact, as that may be only 11 Å thick", "the search is short and can miss the lowest arrangement, and the barriers have no image lowering or band bending", "the k-mesh is shifted to leave out the zone's centre, so states at a band's very edge aren't sampled; a negative barrier means that the Fermi level lies in the band, and its size is rough", "VASP supplied the band edges' small steps from the k-mesh to the true extrema, and the spin–orbit shift", "the search could add or remove outer atoms, so the element that meets the contact needn't be the one that usually ends this face"], "caution": "Some of these results are doubtful; see the notes after them.", "electron_barrier_eV": 1.43, "hole_barrier_eV": 1.71, "hse06_band_gap_eV": 3.14, "interface_energy_J_per_m2": 1.98, "interface_energy_with_no_reservoir_J_per_m2": 2.43, "values_are": "means over the cells", "cells_without_a_result": 0, "barrier_standard_error_eV": 0.39, "barrier_standard_error_is": "from these cells' scatter", "chemical_potentials_against_the_elements_eV": {"Si": -0.36, "C": -0.36, "Zr": -0.63, "Os": -0.63}, "cells": [{"contact_face": "(111)", "contact_strains_percent": [-0.3, -0.3], "area_angstrom2": 73.7, "formula": "C71Os24Si76Zr28", "electron_barrier_eV": 1.82, "hole_barrier_eV": 1.32, "interface_energy_J_per_m2": 1.81, "rough_electron_barrier_at_the_opposite_face_eV": 1.81, "k_mesh": [4, 4, 1], "largest_force_eV_per_angstrom": 0.096, "relaxation_settled": true, "thickest_mixed_layer_angstrom": 1.6, "contact_atoms": 52, "contact_atoms_over_3.6_angstrom_from_the_semiconductors": 29, "structure_from_the_learned_potential": {"lattice_angstrom": [[9.227, 0.0, 0.0], [-4.614, 7.991, 0.0], [3.155, -2.637, 33.885]], "species": ["Os", "Os", "Os", "Os", "Zr", "Zr", "Zr", "Zr", "Os", "Os", "Os", "Os", "Si", "Zr", "Zr", "Zr", "Si", "Si", "Zr", "Si", "Si", "Si", "C", "C", "C", "C", "C", "C", "C", "C", "C", "Si", "Si", "Si", "Si", "Si", "Si", "Si", "Si", "Si", "C", "C", "C", "C", "C", "C", "C", "C", "C", "Si", "Si", "Si", "Si", "Si", "Si", "Si", "Si", "Si", "C", "C", "C", "C", "C", "C", "C", "C", "C", "Si", "Si", "Si", "Si", "Si", "Si", "Si", "Si", "Si", "C", "C", "C", "C", "C", "C", "C", "C", "C", "Si", "Si", "Si", "Si", "Si", "Si", "Si", "Si", "Si", "C", "C", "C", "C", "C", "C", "C", "C", "C", "Si", "Si", "Si", "Si", "Si", "Si", "Si", "Si", "Si", "C", "C", "C", "C", "C", "C", "C", "C", "C", "Si", "Si", "Si", "Si", "Si", "Si", "Si", "Si", "Si", "C", "C", "C", "C", "C", "C", "C", "C", "C", "Si", "Si", "Si", "Si", "Si", "Si", "Si", "Si", "Si", "C", "Si", "C", "C", "C", "C", "C", "C", "C", "Si", "Si", "Si", "Si", "Si", "Si", "Zr", "Zr", "Zr", "Zr", "Os", "Os", "Os", "Os", "Zr", "Zr", "Zr", "Zr", "Os", "Os", "Os", "Os", "Zr", "Zr", "Zr", "Zr", "Os", "Os", "Os", "Os", "Zr", "Zr", "Zr", "Zr", "Os", "Os", "Os", "Os", "Zr", "Zr", "Zr", "Zr"], "cartesian_positions_angstrom": [[1.483, 7.955, -13.575], [3.761, 3.942, -13.392], [1.466, 0.03, -13.376], [-0.776, 3.914, -13.379], [-0.864, 6.599, -12.632], [6.07, 2.667, -12.568], [3.812, 6.58, -12.571], [1.488, 2.631, -12.282], [-3.077, 5.322, -11.793], [1.487, 5.476, -11.479], [3.949, 1.211, -11.482], [8.146, 1.148, -11.369], [1.408, 7.912, -11.275], [-3.377, 7.524, -10.422], [-1.322, 3.964, -10.419], [4.252, 4.229, -10.336], [6.02, 1.876, -9.868], [3.105, 6.932, -9.872], [-0.505, 6.812, -9.724], [1.455, 4.067, -9.617], [2.712, 1.883, -9.615], [0.289, 1.939, -9.596], [-1.5, 4.473, -7.96], [-3.027, 7.118, -7.961], [4.587, 4.423, -7.964], [3.052, 7.087, -7.945], [6.128, 1.761, -7.943], [1.533, 4.419, -7.786], [3.057, 1.78, -7.785], [-0.0, 1.774, -7.77], [0.002, 7.104, -7.696], [4.647, 6.192, -7.371], [6.15, 3.591, -7.371], [7.668, 0.873, -7.29], [4.61, 0.894, -7.223], [1.542, 6.207, -7.225], [3.109, 3.569, -7.21], [-0.039, 3.573, -7.201], [1.537, 0.842, -7.2], [-1.58, 6.19, -7.193], [1.553, 6.208, -5.336], [4.616, 0.903, -5.335], [3.084, 3.555, -5.326], [4.618, 6.219, -5.407], [7.677, 0.879, -5.38], [6.157, 3.552, -5.407], [-1.55, 6.208, -5.314], [1.538, 0.878, -5.32], [-0.008, 3.556, -5.32], [3.088, 7.098, -4.738], [6.154, 1.788, -4.738], [4.626, 4.446, -4.748], [-3.09, 7.097, -4.721], [-0.008, 1.77, -4.728], [-1.55, 4.43, -4.721], [0.004, 7.105, -4.73], [3.075, 1.779, -4.714], [1.542, 4.436, -4.714], [3.076, 7.103, -2.836], [6.152, 1.776, -2.836], [4.614, 4.44, -2.836], [-3.076, 7.103, -2.836], [0.0, 1.776, -2.836], [-1.538, 4.44, -2.836], [0.0, 7.103, -2.836], [3.076, 1.776, -2.836], [1.538, 4.44, -2.836], [0.0, 0.0, -2.205], [7.69, 2.664, -2.205], [6.152, 5.327, -2.205], [-1.538, 7.991, -2.205], [1.538, 2.664, -2.205], [0.0, 5.327, -2.205], [1.538, 7.991, -2.205], [4.614, 2.664, -2.205], [3.076, 5.327, -2.205], [0.0, 0.0, -0.312], [7.69, 2.664, -0.312], [6.152, 5.327, -0.312], [-1.538, 7.991, -0.312], [1.538, 2.664, -0.312], [0.0, 5.327, -0.312], [1.538, 7.991, -0.312], [4.614, 2.664, -0.312], [3.076, 5.327, -0.312], [3.076, 7.103, 0.312], [6.152, 1.776, 0.312], [4.614, 4.44, 0.312], [-3.076, 7.103, 0.312], [0.0, 1.776, 0.312], [-1.538, 4.44, 0.312], [0.0, 7.103, 0.312], [3.076, 1.776, 0.312], [1.538, 4.44, 0.312], [3.076, 7.103, 2.199], [6.152, 1.776, 2.199], [4.614, 4.44, 2.199], [-3.076, 7.103, 2.199], [0.0, 1.776, 2.199], [-1.538, 4.44, 2.199], [0.0, 7.103, 2.199], [3.076, 1.776, 2.199], [1.538, 4.44, 2.199], [1.538, 6.215, 2.83], [4.614, 0.888, 2.83], [3.076, 3.552, 2.83], [4.614, 6.215, 2.83], [7.69, 0.888, 2.83], [6.152, 3.552, 2.83], [-1.538, 6.215, 2.83], [1.538, 0.888, 2.83], [0.0, 3.552, 2.83], [1.524, 6.211, 4.732], [4.61, 0.88, 4.728], [3.069, 3.558, 4.743], [4.615, 6.213, 4.721], [7.706, 0.881, 4.7], [6.158, 3.562, 4.728], [-1.534, 6.215, 4.729], [1.542, 0.89, 4.721], [-0.002, 3.568, 4.732], [3.066, 7.093, 5.326], [6.167, 1.768, 5.288], [4.613, 4.444, 5.355], [-3.068, 7.1, 5.343], [0.006, 1.792, 5.326], [-1.534, 4.453, 5.384], [-0.009, 7.095, 5.384], [3.073, 1.776, 5.355], [1.528, 4.446, 5.399], [6.191, 1.755, 7.136], [3.061, 7.086, 7.195], [0.009, 1.801, 7.196], [-3.07, 7.102, 7.214], [4.613, 4.442, 7.259], [3.076, 1.778, 7.258], [-0.018, 7.099, 7.304], [-1.543, 4.461, 7.305], [1.53, 4.446, 7.32], [9.214, 0.01, 7.729], [4.65, 2.644, 7.748], [1.544, 7.992, 7.831], [-1.534, 2.661, 7.832], [3.046, 0.018, 7.934], [6.121, 5.348, 7.936], [3.086, 5.338, 7.936], [1.536, 2.653, 7.937], [-0.006, 5.332, 8.024], [9.163, 0.041, 9.542], [5.632, 2.074, 9.764], [7.528, 2.657, 9.743], [6.078, 0.145, 9.744], [3.054, 5.421, 9.793], [6.068, 5.386, 9.795], [2.987, 0.046, 9.794], [1.45, 2.64, 9.794], [-0.03, 5.344, 10.006], [3.096, 7.209, 10.34], [-3.218, 7.189, 10.341], [-0.079, 1.708, 10.344], [1.761, 4.314, 10.494], [-1.807, 4.374, 10.512], [-0.074, 7.372, 10.512], [2.656, 1.544, 11.526], [4.61, 4.927, 11.53], [6.733, 1.451, 11.927], [0.018, 5.316, 12.217], [-4.604, 7.996, 12.569], [2.314, 3.993, 12.934], [0.013, 7.95, 12.965], [-2.263, 4.009, 12.97], [-2.35, 6.688, 13.662], [2.387, 6.639, 13.713], [0.063, 2.608, 13.728], [4.613, 2.666, 13.845], [4.642, 5.323, 14.683], [2.331, 1.313, 14.689], [6.946, 1.319, 14.732], [0.024, 5.317, 14.88], [-2.277, 4.002, 15.716], [-4.576, 7.974, 15.577], [2.334, 3.985, 15.72], [0.015, 7.968, 15.706], [0.029, 2.63, 16.616], [-2.297, 6.662, 16.622], [4.635, 2.649, 16.639], [2.346, 6.658, 16.628], [4.644, 5.342, 17.544], [6.95, 1.303, 17.558], [0.02, 5.342, 17.595], [2.333, 1.292, 17.574], [-2.285, 3.986, 18.535], [-4.588, 7.98, 18.522], [2.332, 3.981, 18.534], [0.024, 7.983, 18.578], [2.291, 6.69, 19.481], [4.649, 2.596, 19.476], [-2.246, 6.675, 19.511], [0.019, 2.643, 19.379]]}, "structure_relaxed_in_r2scan": {"lattice_angstrom": [[9.227, 0.0, 0.0], [-4.614, 7.991, 0.0], [3.152, -2.645, 33.903]], "species": ["Os", "Os", "Os", "Os", "Zr", "Zr", "Zr", "Zr", "Os", "Os", "Os", "Os", "Si", "Zr", "Zr", "Zr", "Si", "Si", "Zr", "Si", "Si", "Si", "C", "C", "C", "C", "C", "C", "C", "C", "C", "Si", "Si", "Si", "Si", "Si", "Si", "Si", "Si", "Si", "C", "C", "C", "C", "C", "C", "C", "C", "C", "Si", "Si", "Si", "Si", "Si", "Si", "Si", "Si", "Si", "C", "C", "C", "C", "C", "C", "C", "C", "C", "Si", "Si", "Si", "Si", "Si", "Si", "Si", "Si", "Si", "C", "C", "C", "C", "C", "C", "C", "C", "C", "Si", "Si", "Si", "Si", "Si", "Si", "Si", "Si", "Si", "C", "C", "C", "C", "C", "C", "C", "C", "C", "Si", "Si", "Si", "Si", "Si", "Si", "Si", "Si", "Si", "C", "C", "C", "C", "C", "C", "C", "C", "C", "Si", "Si", "Si", "Si", "Si", "Si", "Si", "Si", "Si", "C", "C", "C", "C", "C", "C", "C", "C", "C", "Si", "Si", "Si", "Si", "Si", "Si", "Si", "Si", "Si", "C", "Si", "C", "C", "C", "C", "C", "C", "C", "Si", "Si", "Si", "Si", "Si", "Si", "Zr", "Zr", "Zr", "Zr", "Os", "Os", "Os", "Os", "Zr", "Zr", "Zr", "Zr", "Os", "Os", "Os", "Os", "Zr", "Zr", "Zr", "Zr", "Os", "Os", "Os", "Os", "Zr", "Zr", "Zr", "Zr", "Os", "Os", "Os", "Os", "Zr", "Zr", "Zr", "Zr"], "cartesian_positions_angstrom": [[1.484, 7.956, -13.585], [3.785, 3.957, -13.428], [1.477, 0.011, -13.412], [-0.79, 3.932, -13.422], [-0.86, 6.597, -12.598], [6.061, 2.669, -12.563], [3.799, 6.575, -12.551], [1.499, 2.654, -12.301], [-3.099, 5.315, -11.82], [1.436, 5.487, -11.456], [3.93, 1.179, -11.481], [8.134, 1.157, -11.352], [1.402, 7.921, -11.265], [-3.387, 7.544, -10.422], [-1.332, 3.955, -10.393], [4.274, 4.227, -10.323], [6.007, 1.885, -9.852], [3.088, 6.93, -9.853], [-0.495, 6.844, -9.709], [1.453, 4.066, -9.614], [2.708, 1.876, -9.618], [0.288, 1.944, -9.586], [-1.493, 4.466, -7.974], [-3.03, 7.128, -7.977], [4.591, 4.425, -7.965], [3.052, 7.088, -7.946], [6.127, 1.76, -7.943], [1.533, 4.413, -7.781], [3.053, 1.784, -7.783], [-0.003, 1.774, -7.764], [0.005, 7.106, -7.706], [4.649, 6.193, -7.372], [6.149, 3.59, -7.369], [7.662, 0.871, -7.29], [4.609, 0.9, -7.219], [1.546, 6.203, -7.222], [3.113, 3.572, -7.206], [-0.036, 3.571, -7.19], [1.538, 0.845, -7.193], [-1.586, 6.188, -7.203], [1.551, 6.207, -5.335], [4.614, 0.902, -5.333], [3.084, 3.556, -5.323], [4.62, 6.22, -5.407], [7.676, 0.879, -5.379], [6.16, 3.552, -5.406], [-1.552, 6.207, -5.323], [1.539, 0.88, -5.316], [-0.007, 3.555, -5.314], [3.088, 7.097, -4.738], [6.153, 1.788, -4.737], [4.627, 4.447, -4.746], [-3.089, 7.096, -4.719], [-0.008, 1.77, -4.725], [-1.55, 4.432, -4.718], [0.002, 7.103, -4.728], [3.075, 1.782, -4.712], [1.543, 4.436, -4.712], [3.076, 7.103, -2.836], [6.152, 1.776, -2.836], [4.614, 4.44, -2.836], [-3.076, 7.103, -2.836], [0.0, 1.776, -2.836], [-1.538, 4.44, -2.836], [0.0, 7.103, -2.836], [3.076, 1.776, -2.836], [1.538, 4.44, -2.836], [0.0, 0.0, -2.205], [7.69, 2.664, -2.205], [6.152, 5.327, -2.205], [-1.538, 7.991, -2.205], [1.538, 2.664, -2.205], [0.0, 5.327, -2.205], [1.538, 7.991, -2.205], [4.614, 2.664, -2.205], [3.076, 5.327, -2.205], [0.0, 0.0, -0.312], [7.69, 2.664, -0.312], [6.152, 5.327, -0.312], [-1.538, 7.991, -0.312], [1.538, 2.664, -0.312], [0.0, 5.327, -0.312], [1.538, 7.991, -0.312], [4.614, 2.664, -0.312], [3.076, 5.327, -0.312], [3.076, 7.103, 0.312], [6.152, 1.776, 0.312], [4.614, 4.44, 0.312], [-3.076, 7.103, 0.312], [0.0, 1.776, 0.312], [-1.538, 4.44, 0.312], [0.0, 7.103, 0.312], [3.076, 1.776, 0.312], [1.538, 4.44, 0.312], [3.076, 7.103, 2.199], [6.152, 1.776, 2.199], [4.614, 4.44, 2.199], [-3.076, 7.103, 2.199], [0.0, 1.776, 2.199], [-1.538, 4.44, 2.199], [0.0, 7.103, 2.199], [3.076, 1.776, 2.199], [1.538, 4.44, 2.199], [1.538, 6.215, 2.83], [4.614, 0.888, 2.83], [3.076, 3.552, 2.83], [4.614, 6.215, 2.83], [7.69, 0.888, 2.83], [6.152, 3.552, 2.83], [-1.538, 6.215, 2.83], [1.538, 0.888, 2.83], [0.0, 3.552, 2.83], [1.525, 6.21, 4.73], [4.611, 0.88, 4.725], [3.07, 3.555, 4.739], [4.616, 6.213, 4.722], [7.705, 0.879, 4.697], [6.157, 3.558, 4.726], [-1.534, 6.214, 4.729], [1.541, 0.888, 4.722], [-0.002, 3.566, 4.73], [3.065, 7.093, 5.326], [6.169, 1.766, 5.289], [4.612, 4.442, 5.352], [-3.068, 7.099, 5.343], [0.004, 1.791, 5.327], [-1.535, 4.45, 5.38], [-0.008, 7.096, 5.38], [3.074, 1.776, 5.353], [1.53, 4.444, 5.393], [6.192, 1.753, 7.132], [3.058, 7.088, 7.196], [0.005, 1.8, 7.197], [-3.074, 7.102, 7.216], [4.611, 4.441, 7.251], [3.075, 1.778, 7.253], [-0.018, 7.1, 7.304], [-1.544, 4.458, 7.304], [1.529, 4.445, 7.316], [9.212, 0.01, 7.728], [4.653, 2.642, 7.753], [1.541, 7.998, 7.836], [-1.542, 2.659, 7.836], [3.044, 0.02, 7.926], [6.118, 5.345, 7.926], [3.086, 5.336, 7.925], [1.536, 2.651, 7.926], [-0.007, 5.332, 8.005], [9.155, 0.042, 9.538], [5.589, 2.102, 9.82], [7.51, 2.664, 9.747], [6.062, 0.158, 9.746], [3.047, 5.421, 9.793], [6.071, 5.387, 9.799], [2.985, 0.041, 9.8], [1.443, 2.644, 9.793], [-0.032, 5.347, 10.024], [3.083, 7.214, 10.329], [-3.233, 7.194, 10.36], [-0.09, 1.716, 10.328], [1.76, 4.312, 10.508], [-1.807, 4.377, 10.526], [-0.078, 7.369, 10.526], [2.638, 1.536, 11.519], [4.601, 4.939, 11.518], [6.754, 1.434, 11.915], [0.021, 5.319, 12.229], [-4.598, 7.984, 12.566], [2.301, 3.999, 12.937], [0.04, 7.939, 12.983], [-2.235, 3.992, 12.983], [-2.348, 6.687, 13.694], [2.412, 6.638, 13.73], [0.073, 2.588, 13.724], [4.632, 2.656, 13.825], [4.652, 5.3, 14.715], [2.354, 1.315, 14.726], [6.939, 1.323, 14.77], [0.033, 5.313, 14.882], [-2.267, 3.991, 15.726], [-4.575, 7.977, 15.624], [2.335, 3.978, 15.723], [0.023, 7.964, 15.723], [0.032, 2.634, 16.63], [-2.289, 6.653, 16.652], [4.644, 2.646, 16.666], [2.351, 6.652, 16.645], [4.647, 5.336, 17.549], [6.949, 1.299, 17.579], [0.027, 5.337, 17.615], [2.342, 1.291, 17.592], [-2.286, 3.986, 18.546], [-4.585, 7.968, 18.528], [2.349, 3.983, 18.54], [0.029, 7.981, 18.619], [2.298, 6.68, 19.514], [4.654, 2.599, 19.503], [-2.248, 6.666, 19.547], [0.021, 2.646, 19.39]]}}, {"contact_face": "(111)", "contact_strains_percent": [1.5, 1.5], "area_angstrom2": 57.4, "formula": "C56Os19Si63Zr20", "electron_barrier_eV": 1.04, "hole_barrier_eV": 2.1, "interface_energy_J_per_m2": 2.16, "rough_electron_barrier_at_the_opposite_face_eV": 1.79, "k_mesh": [4, 4, 1], "largest_force_eV_per_angstrom": 0.179, "relaxation_settled": true, "thickest_mixed_layer_angstrom": 0.9, "contact_atoms": 39, "contact_atoms_over_3.6_angstrom_from_the_semiconductors": 22, "structure_from_the_learned_potential": {"lattice_angstrom": [[-1.538, 7.991, 0.0], [-6.152, -5.327, 0.0], [1.707, 3.414, 34.601]], "species": ["Os", "Os", "Os", "Zr", "Zr", "Zr", "Os", "Os", "Os", "Si", "Zr", "Zr", "Si", "Si", "Si", "Si", "Si", "C", "C", "C", "C", "C", "C", "C", "Si", "Si", "Si", "Si", "Si", "Si", "Si", "C", "C", "C", "C", "C", "C", "C", "Si", "Si", "Si", "Si", "Si", "Si", "Si", "C", "C", "C", "C", "C", "C", "C", "Si", "Si", "Si", "Si", "Si", "Si", "Si", "C", "C", "C", "C", "C", "C", "C", "Si", "Si", "Si", "Si", "Si", "Si", "Si", "C", "C", "C", "C", "C", "C", "C", "Si", "Si", "Si", "Si", "Si", "Si", "Si", "C", "C", "C", "C", "C", "C", "C", "Si", "Si", "Si", "Si", "Si", "Si", "Si", "C", "C", "C", "C", "C", "C", "C", "Si", "Si", "Si", "Si", "Si", "Si", "Si", "C", "C", "C", "C", "C", "C", "C", "Si", "Si", "Si", "Si", "Si", "Si", "Si", "Os", "Si", "Zr", "Zr", "Zr", "Os", "Os", "Os", "Zr", "Zr", "Zr", "Os", "Os", "Os", "Zr", "Zr", "Zr", "Os", "Os", "Os", "Zr", "Zr", "Zr", "Os", "Os", "Os", "Zr", "Zr", "Zr"], "cartesian_positions_angstrom": [[-5.278, -2.528, -13.474], [-2.213, 6.374, -13.312], [-3.766, 1.89, -13.292], [-1.173, 0.989, -12.502], [-4.151, 4.564, -12.44], [-5.878, 0.239, -12.36], [-1.584, 3.532, -11.587], [-3.417, -0.836, -11.548], [-6.274, 3.096, -11.308], [-5.288, -2.396, -11.164], [-3.368, 1.824, -10.341], [-2.704, 6.767, -10.239], [-4.724, 4.528, -9.858], [-0.422, 1.523, -9.798], [-1.031, 4.649, -9.639], [-6.112, 1.487, -9.601], [-4.732, -0.527, -9.585], [-4.647, 4.458, -7.952], [-6.194, -3.556, -7.919], [-3.096, 1.774, -7.928], [-1.51, -0.912, -7.906], [-1.5, 4.44, -7.832], [-4.587, -0.876, -7.774], [-6.146, 1.767, -7.764], [-3.076, 3.527, -7.319], [-1.585, 0.86, -7.3], [-3.028, -1.764, -7.267], [-6.177, 3.564, -7.276], [-6.136, -1.798, -7.218], [-1.557, 6.225, -7.197], [-4.574, 0.919, -7.185], [-1.542, 0.885, -5.37], [-3.081, 3.557, -5.391], [-6.15, -1.787, -5.339], [-1.539, 6.214, -5.32], [-3.069, -1.784, -5.36], [-4.605, 0.891, -5.312], [-6.156, 3.562, -5.372], [-6.16, -3.56, -4.727], [-1.544, 4.435, -4.727], [-4.607, -0.894, -4.722], [-6.15, 1.78, -4.721], [-1.541, -0.885, -4.725], [-3.067, 1.782, -4.73], [-4.612, 4.439, -4.735], [-6.152, -3.552, -2.836], [-1.538, 4.44, -2.836], [-4.614, -0.888, -2.836], [-6.152, 1.776, -2.836], [-1.538, -0.888, -2.836], [-3.076, 1.776, -2.836], [-4.614, 4.44, -2.836], [-4.614, -2.664, -2.205], [-6.152, 0.0, -2.205], [-3.076, 0.0, -2.205], [-4.614, 2.664, -2.205], [0.0, 0.0, -2.205], [-1.538, 2.664, -2.205], [-3.076, 5.327, -2.205], [-4.614, -2.664, -0.312], [-6.152, 0.0, -0.312], [-3.076, 0.0, -0.312], [-4.614, 2.664, -0.312], [0.0, 0.0, -0.312], [-1.538, 2.664, -0.312], [-3.076, 5.327, -0.312], [-6.152, -3.552, 0.312], [-1.538, 4.44, 0.312], [-4.614, -0.888, 0.312], [-6.152, 1.776, 0.312], [-1.538, -0.888, 0.312], [-3.076, 1.776, 0.312], [-4.614, 4.44, 0.312], [-6.152, -3.552, 2.199], [-1.538, 4.44, 2.199], [-4.614, -0.888, 2.199], [-6.152, 1.776, 2.199], [-1.538, -0.888, 2.199], [-3.076, 1.776, 2.199], [-4.614, 4.44, 2.199], [-1.538, 0.888, 2.83], [-3.076, 3.552, 2.83], [-6.152, -1.776, 2.83], [-1.538, 6.215, 2.83], [-3.076, -1.776, 2.83], [-4.614, 0.888, 2.83], [-6.152, 3.552, 2.83], [-1.533, 0.888, 4.733], [-3.078, 3.55, 4.733], [-6.152, -1.77, 4.733], [-1.543, 6.222, 4.729], [-3.075, -1.774, 4.729], [-4.616, 0.881, 4.729], [-6.143, 3.554, 4.729], [-6.14, -3.548, 5.34], [-1.545, 4.449, 5.34], [-4.609, -0.894, 5.354], [-6.151, 1.777, 5.34], [-1.545, -0.887, 5.355], [-3.078, 1.766, 5.339], [-4.61, 4.448, 5.354], [-6.15, 1.777, 7.231], [-6.132, -3.546, 7.236], [-3.081, 1.759, 7.235], [-1.551, 4.454, 7.236], [-4.605, 4.458, 7.263], [-4.603, -0.9, 7.263], [-1.555, -0.887, 7.264], [-1.537, 2.665, 7.793], [-6.142, -0.009, 7.839], [-4.609, 2.68, 7.839], [-0.012, -0.001, 7.84], [-3.079, 5.344, 7.914], [-4.598, -2.664, 7.914], [-3.086, -0.008, 7.916], [-1.539, 2.664, 9.64], [-4.611, 2.695, 9.719], [-6.128, -0.017, 9.719], [-0.026, -0.009, 9.721], [-4.592, -2.675, 9.885], [-3.074, 5.354, 9.888], [-3.099, -0.01, 9.891], [-6.152, 1.777, 10.248], [-1.491, 4.415, 10.296], [-6.194, -3.577, 10.296], [-3.08, 1.83, 10.297], [-4.579, 4.386, 10.554], [-1.506, -0.827, 10.556], [-4.681, -0.89, 10.557], [-1.537, 2.662, 11.989], [-6.128, 1.747, 12.476], [-2.273, 5.305, 12.792], [-3.445, 0.702, 12.798], [-5.036, -3.369, 12.799], [-5.696, -0.763, 13.674], [-4.177, 3.43, 13.683], [-0.884, -0.014, 13.689], [-1.533, 2.661, 14.67], [-3.073, -1.782, 14.696], [-6.152, 1.773, 14.926], [-5.117, -3.515, 15.598], [-2.085, 5.309, 15.596], [-3.554, 0.858, 15.589], [-4.079, 3.564, 16.53], [-5.64, -0.913, 16.533], [-1.038, 0.009, 16.534], [-1.538, 2.664, 17.489], [-3.072, -1.78, 17.484], [-6.151, 1.779, 17.541], [-5.118, -3.537, 18.433], [-2.062, 5.322, 18.437], [-3.574, 0.882, 18.393], [-4.104, 3.567, 19.406], [-5.638, -0.891, 19.359], [-1.014, -0.008, 19.375], [-1.551, 2.675, 20.253], [-3.048, -1.774, 20.305], [-6.139, 1.786, 20.248]]}, "structure_relaxed_in_r2scan": {"lattice_angstrom": [[-1.538, 7.991, 0.0], [-6.152, -5.327, 0.0], [1.722, 3.428, 34.715]], "species": ["Os", "Os", "Os", "Zr", "Zr", "Zr", "Os", "Os", "Os", "Si", "Zr", "Zr", "Si", "Si", "Si", "Si", "Si", "C", "C", "C", "C", "C", "C", "C", "Si", "Si", "Si", "Si", "Si", "Si", "Si", "C", "C", "C", "C", "C", "C", "C", "Si", "Si", "Si", "Si", "Si", "Si", "Si", "C", "C", "C", "C", "C", "C", "C", "Si", "Si", "Si", "Si", "Si", "Si", "Si", "C", "C", "C", "C", "C", "C", "C", "Si", "Si", "Si", "Si", "Si", "Si", "Si", "C", "C", "C", "C", "C", "C", "C", "Si", "Si", "Si", "Si", "Si", "Si", "Si", "C", "C", "C", "C", "C", "C", "C", "Si", "Si", "Si", "Si", "Si", "Si", "Si", "C", "C", "C", "C", "C", "C", "C", "Si", "Si", "Si", "Si", "Si", "Si", "Si", "C", "C", "C", "C", "C", "C", "C", "Si", "Si", "Si", "Si", "Si", "Si", "Si", "Os", "Si", "Zr", "Zr", "Zr", "Os", "Os", "Os", "Zr", "Zr", "Zr", "Os", "Os", "Os", "Zr", "Zr", "Zr", "Os", "Os", "Os", "Zr", "Zr", "Zr", "Os", "Os", "Os", "Zr", "Zr", "Zr"], "cartesian_positions_angstrom": [[-5.277, -2.545, -13.445], [-2.237, 6.345, -13.334], [-3.742, 1.86, -13.341], [-1.192, 0.958, -12.456], [-4.153, 4.513, -12.426], [-5.886, 0.262, -12.356], [-1.654, 3.559, -11.602], [-3.398, -0.81, -11.562], [-6.324, 3.156, -11.269], [-5.339, -2.344, -11.121], [-3.35, 1.81, -10.307], [-2.718, 6.679, -10.223], [-4.789, 4.518, -9.844], [-0.404, 1.452, -9.762], [-0.962, 4.626, -9.663], [-6.085, 1.514, -9.597], [-4.712, -0.522, -9.589], [-4.655, 4.462, -7.946], [-6.192, -3.562, -7.905], [-3.092, 1.777, -7.926], [-1.506, -0.906, -7.913], [-1.488, 4.446, -7.855], [-4.587, -0.862, -7.768], [-6.143, 1.766, -7.756], [-3.07, 3.534, -7.336], [-1.583, 0.866, -7.285], [-3.031, -1.756, -7.27], [-6.178, 3.56, -7.265], [-6.132, -1.795, -7.219], [-1.551, 6.226, -7.203], [-4.573, 0.924, -7.18], [-1.544, 0.884, -5.361], [-3.079, 3.56, -5.394], [-6.151, -1.788, -5.335], [-1.54, 6.213, -5.32], [-3.07, -1.781, -5.358], [-4.606, 0.892, -5.305], [-6.157, 3.56, -5.361], [-6.16, -3.56, -4.727], [-1.544, 4.436, -4.731], [-4.608, -0.893, -4.724], [-6.15, 1.778, -4.722], [-1.541, -0.886, -4.725], [-3.068, 1.784, -4.731], [-4.611, 4.441, -4.74], [-6.152, -3.552, -2.836], [-1.538, 4.44, -2.836], [-4.614, -0.888, -2.836], [-6.152, 1.776, -2.836], [-1.538, -0.888, -2.836], [-3.076, 1.776, -2.836], [-4.614, 4.44, -2.836], [-4.614, -2.664, -2.205], [-6.152, 0.0, -2.205], [-3.076, 0.0, -2.205], [-4.614, 2.664, -2.205], [0.0, 0.0, -2.205], [-1.538, 2.664, -2.205], [-3.076, 5.327, -2.205], [-4.614, -2.664, -0.312], [-6.152, 0.0, -0.312], [-3.076, 0.0, -0.312], [-4.614, 2.664, -0.312], [0.0, 0.0, -0.312], [-1.538, 2.664, -0.312], [-3.076, 5.327, -0.312], [-6.152, -3.552, 0.312], [-1.538, 4.44, 0.312], [-4.614, -0.888, 0.312], [-6.152, 1.776, 0.312], [-1.538, -0.888, 0.312], [-3.076, 1.776, 0.312], [-4.614, 4.44, 0.312], [-6.152, -3.552, 2.199], [-1.538, 4.44, 2.199], [-4.614, -0.888, 2.199], [-6.152, 1.776, 2.199], [-1.538, -0.888, 2.199], [-3.076, 1.776, 2.199], [-4.614, 4.44, 2.199], [-1.538, 0.888, 2.83], [-3.076, 3.552, 2.83], [-6.152, -1.776, 2.83], [-1.538, 6.215, 2.83], [-3.076, -1.776, 2.83], [-4.614, 0.888, 2.83], [-6.152, 3.552, 2.83], [-1.536, 0.888, 4.732], [-3.078, 3.551, 4.729], [-6.149, -1.774, 4.732], [-1.543, 6.228, 4.727], [-3.074, -1.774, 4.733], [-4.622, 0.88, 4.725], [-6.142, 3.551, 4.724], [-6.135, -3.555, 5.342], [-1.543, 4.454, 5.334], [-4.608, -0.892, 5.364], [-6.153, 1.777, 5.355], [-1.544, -0.884, 5.369], [-3.087, 1.764, 5.337], [-4.611, 4.446, 5.359], [-6.151, 1.776, 7.253], [-6.126, -3.556, 7.225], [-3.091, 1.755, 7.216], [-1.544, 4.461, 7.21], [-4.61, 4.452, 7.263], [-4.606, -0.899, 7.277], [-1.55, -0.885, 7.288], [-1.54, 2.664, 7.736], [-6.151, -0.013, 7.87], [-4.603, 2.677, 7.864], [-0.005, 0.003, 7.886], [-3.074, 5.326, 7.914], [-4.607, -2.67, 7.926], [-3.087, 0.005, 7.935], [-1.541, 2.659, 9.536], [-4.594, 2.681, 9.745], [-6.161, -0.026, 9.754], [-0.008, 0.005, 9.791], [-4.614, -2.67, 9.899], [-3.072, 5.31, 9.869], [-3.087, 0.01, 9.923], [-6.135, 1.767, 10.315], [-1.505, 4.324, 10.366], [-6.267, -3.523, 10.374], [-3.012, 1.883, 10.376], [-4.596, 4.394, 10.53], [-1.511, -0.886, 10.514], [-4.679, -0.881, 10.532], [-1.492, 2.681, 12.273], [-5.673, 1.575, 12.526], [-2.168, 5.364, 12.903], [-3.2, 0.485, 12.716], [-5.056, -3.469, 12.935], [-5.587, -0.844, 13.785], [-4.115, 3.462, 13.778], [-0.926, 0.006, 14.001], [-1.534, 2.645, 14.796], [-3.054, -1.811, 14.838], [-6.17, 1.779, 14.979], [-5.081, -3.54, 15.718], [-2.057, 5.311, 15.711], [-3.563, 0.857, 15.699], [-4.066, 3.536, 16.661], [-5.629, -0.907, 16.653], [-1.038, 0.005, 16.705], [-1.518, 2.66, 17.619], [-3.063, -1.797, 17.61], [-6.133, 1.777, 17.648], [-5.102, -3.546, 18.553], [-2.044, 5.311, 18.564], [-3.574, 0.871, 18.509], [-4.084, 3.55, 19.52], [-5.608, -0.902, 19.472], [-0.998, -0.015, 19.496], [-1.532, 2.658, 20.385], [-3.043, -1.775, 20.445], [-6.11, 1.774, 20.384]]}}], "notes_on_the_results": {"notes": ["in 1 of its 2 cells the two crystals have mixed, so the interface isn't abrupt: the barrier there is that of the mixed layer found, and not of the contact's own crystal and face, and the interface energy includes the heat of that reaction, as far as this thin cell and short search let it go", "the search could add or remove atoms at the chemical potentials given, as if from a reservoir, and the interface energy includes what that gained; had the two crystals been their only source, with pure elements left over, the same cells would give 2.43 J/m², or less if those elements reacted in turn"]}, "run_times": ["structure search with the learned potential PET-MAD, 2 runs (158 to 199 atoms): 773 to 976 s each on 16 vCPUs (AMD EPYC).", "r²SCAN relaxation in our DFT code, 2 runs (158 to 199 atoms): 196 to 204 s each on 16 vCPUs (AMD EPYC).", "r²SCAN single point in our DFT code (199 atoms): 1,015 s on 16 vCPUs (AMD EPYC).", "r²SCAN single point in our DFT code (158 atoms): 147 s on 16 vCPUs (AMD EPYC)."]}